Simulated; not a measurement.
{"formula": "Ba3Ga2SnO8", "space_group": "P-3m1", "property": "elastic stiffness", "method": {"name": "r²SCAN, from the stresses under strains of about 1% with the atoms relaxed, at 0 K", "program": "dft", "known_error": "In our tests of r²SCAN on semiconductors and insulators without moments, the bulk modulus was typically 6% from the measured one (167 crystals), and the shear modulus 4%, mostly too high (57)."}, "notes": ["The constants are the independent ones, in Voigt's notation, with x along a and y in the plane of a and b.", "The first three moduli are a polycrystal's, as Hill's means of Reuss's and Voigt's bounds, and they give the sound speeds and the Debye temperature. The hydrostatic bulk modulus is a single crystal's, in the limit of zero pressure. The minimum conductivity is Cahill's estimate of what vibrations alone would carry in the same solid fully disordered, at high temperature, and isn't the crystal's.", "An elastically stable crystal can still have unstable vibrations.", "The values leave out spin–orbit coupling.", "The remaining notes are on the crystal's structure and ground state.", "The gap in r²SCAN is typically 20 to 30% too narrow, by our tests."], "structure": {"cell": {"a": 5.79, "c": 7.445}, "sites": [["Ba", "1a", 0, 0, 0], ["Ba", "2d", "1/3", "2/3", 0.3334], ["Ga", "2d", "1/3", "2/3", 0.7732], ["Sn", "1b", 0, 0, 0.5], ["O", "2d", "1/3", "2/3", 0.0101], ["O", "6i", 0.1638, 0.8362, 0.6682]], "relaxed_in": "r²SCAN", "starting_structure": "a calculated one from the Alexandria database"}, "values": {"bulk_modulus_GPa": 105, "shear_modulus_GPa": 56.0, "young_modulus_GPa": 143, "poisson_ratio": 0.27, "elastically_stable": true, "elastic_constants_GPa": {"C11": 192, "C12": 63.6, "C13": 50.0, "C33": 240, "C44": 39.1, "C14": -5.2}, "density_g_per_cm3": 6.13, "hydrostatic_bulk_modulus_GPa": 105, "bulk_modulus_bounds_GPa": [105, 106], "shear_modulus_bounds_GPa": [52.9, 59.1], "universal_anisotropy_index": 0.6, "bulk_over_shear_modulus": 1.88, "young_moduli_along_x_y_z_GPa": [165, 165, 221], "linear_compressibilities_along_x_y_z_per_TPa": [3.38, 3.38, 2.76], "longitudinal_sound_speed_km_per_s": 5.42, "transverse_sound_speed_km_per_s": 3.02, "mean_sound_speed_km_per_s": 3.37, "debye_temperature_K": 402, "minimum_lattice_thermal_conductivity_W_per_m_K": 1.0}, "ground_state": {"method": "r²SCAN", "program": "dft", "energy_above_hull_meV_per_atom": 66, "magnetic_order": "none"}, "run_times": {"this_property": ["r²SCAN relaxation in a fixed cell for the elastic constants, 5 runs (14 atoms, 100 k-points): from 7 s (3 steps) to 14 s (5 steps) on 16 vCPUs, summing to 53 s."]}}